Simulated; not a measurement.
{"material": "amorphous ErYO₃ on 4H-SiC", "family": "amorphous insulators on GaN and silicon carbide", "design": {"channel": "4H-SiC", "host": "Y", "guest": "Er", "share": 0.5, "nitrogen": 0}, "what": "one periodic stack of partly crystallised ErYO₃ and 4H-SiC(0001), with two interfaces", "formula": "Er18Y18C120H24O66Si120", "method": "Quenched from the melt with the learned potential PET-MAD, and partly relaxed in r²SCAN (our DFT code) with the channel's inner planes held. The barriers use this stack's line-up, HSE06 edges for the channel, and dielectric-dependent PBE0 edges for the vibrating glass. The channel is two mirrored halves, whose backs are capped with hydrogen and face each other across a gap.", "check_against_measurements": {"summary": "Barriers for holes were compared with 18 photoemission values from three groups, mostly of simple oxides on GaN. A change of insulator within one group's values was 0.63 eV off, against 1.03 eV for predicting no change, but among the metal oxides alone it was hardly better than predicting no change. Barriers for electrons failed the same check (1.6 eV off, no better than no change), and oxynitrides, the interface's own dipole and the other properties are unchecked.", "properties": {"barrier for holes": {"bar": "missed, with an error in a change of 0.63 eV, where 0.5 was allowed and predicting no change gives 1.03", "least_change_taken_as_resolved": "0.65 eV"}}, "failed": {"barrier for electrons": "an error in a change of 1.63 eV, against a bar of 0.50 and 1.60 for predicting no change"}}, "known_limit": "Against 12 measured cases on GaN and SiC, ten of this method's conduction edges were within about 0.8 eV, as often high as low. MgO's was about 3 eV too low, and that of an oxide of Al and Ti 1.5 eV too high. So a change in the barrier for electrons between insulators was no better than predicting none. Where our DFT code holds a lanthanide's 4f shell in the core, it uses pslibrary's PAW files with an added f projector. That projector was set by agreement with VASP, so a repeat in VASP isn't wholly independent.", "caveats": ["The learned potential treated Er as Y. DFT has Er with its 4f shell in the core, so the edges leave out any 4f levels.", "By our own rule, a cell is partly crystallised if its cations' strongest Bragg peak is over half a perfect crystal's. Glassy ones have 0.15 to 0.4 of it, and some lie between.", "The hybrid's gaps of these glasses can miss those of real films by about 2 eV either way. Silica's is 9.9 eV against a measured 8.9 (Afanas'ev and Stesmans, 2000), and MgO's barriers on GaN are 2.3 eV for holes and 0.1 for electrons, against a measured 1.2 and 2.8 (Supardan and colleagues, 2019)."], "caution": "Some of these results are doubtful; see the notes after them.", "quench_ps": 14.1, "partly_crystallised": true, "strongest_bragg_peak_of_the_cations": 0.8, "barriers_ev": {"electrons": -0.786, "holes": 3.07}, "r2scan_gap_at_one_k_point_ev": 1.735, "largest_force_left_ev_angstrom": 0.192, "structure_from_learned_potential": {"lattice_angstrom": [[9.228, 5.328, 0.0], [-9.228, 5.328, 0.0], [0.0, 0.0, 45.08]], "sites_fractional": [["Si", 0.0018, 0.5053, 0.6064], ["Si", 0.1709, 0.8441, 0.6074], ["Si", 0.9999, 0.0021, 0.6075], ["Si", 0.1686, 0.3428, 0.6084], ["Si", 0.3307, 0.6741, 0.6078], ["Si", 0.3307, 0.1736, 0.6085], ["Si", 0.4998, 0.5033, 0.6088], ["Si", 0.6631, 0.8315, 0.6086], ["Si", 0.4979, 0.0066, 0.6097], ["Si", 0.6715, 0.3355, 0.6083], ["Si", 0.8343, 0.6679, 0.6081], ["Si", 0.8357, 0.1678, 0.6073], ["C", 0.1666, 0.6733, 0.5933], ["C", 0.3359, 0.0089, 0.5938], ["C", 0.1649, 0.1722, 0.594], ["C", 0.3357, 0.5072, 0.5944], ["C", 0.4998, 0.839, 0.5949], ["C", 0.5024, 0.3373, 0.5952], ["C", 0.6668, 0.6678, 0.5944], ["C", 0.8311, 0.9987, 0.5942], ["C", 0.6677, 0.168, 0.5945], ["C", 0.8337, 0.5026, 0.5935], ["C", 0.9998, 0.8355, 0.594], ["C", 0.0003, 0.3366, 0.5936], ["Si", 0.1668, 0.668, 0.5518], ["Si", 0.3341, 0.0017, 0.5522], ["Si", 0.1663, 0.1676, 0.5523], ["Si", 0.3339, 0.5012, 0.5524], ["Si", 0.5, 0.8346, 0.5526], ["Si", 0.5004, 0.334, 0.5527], ["Si", 0.6665, 0.6667, 0.5523], ["Si", 0.8326, 0.9994, 0.5522], ["Si", 0.6664, 0.1666, 0.5524], ["Si", 0.8331, 0.5004, 0.5519], ["Si", 0.9999, 0.8335, 0.5521], ["Si", 0.0, 0.3336, 0.5519], ["C", 0.1667, 0.5, 0.5382], ["C", 0.3333, 0.8333, 0.5382], ["C", 0.1667, 1.0, 0.5382], ["C", 0.3333, 0.3333, 0.5382], ["C", 0.5, 0.6667, 0.5382], ["C", 0.5, 0.1667, 0.5382], ["C", 0.6667, 0.5, 0.5382], ["C", 0.8333, 0.8333, 0.5382], ["C", 0.6667, 1.0, 0.5382], ["C", 0.8333, 0.3333, 0.5382], ["C", 0.0, 0.6667, 0.5382], ["C", 0.0, 0.1667, 0.5382], ["Si", 0.1667, 0.5, 0.4962], ["Si", 0.3333, 0.8333, 0.4962], ["Si", 0.1667, 1.0, 0.4962], ["Si", 0.3333, 0.3333, 0.4962], ["Si", 0.5, 0.6667, 0.4962], ["Si", 0.5, 0.1667, 0.4962], ["Si", 0.6667, 0.5, 0.4962], ["Si", 0.8333, 0.8333, 0.4962], ["Si", 0.6667, 1.0, 0.4962], ["Si", 0.8333, 0.3333, 0.4962], ["Si", 0.0, 0.6667, 0.4962], ["Si", 0.0, 0.1667, 0.4962], ["C", 0.1667, 0.6667, 0.4822], ["C", 0.3333, 0.0, 0.4822], ["C", 0.1667, 0.1667, 0.4822], ["C", 0.3333, 0.5, 0.4822], ["C", 0.5, 0.8333, 0.4822], ["C", 0.5, 0.3333, 0.4822], ["C", 0.6667, 0.6667, 0.4822], ["C", 0.8333, 0.0, 0.4822], ["C", 0.6667, 0.1667, 0.4822], ["C", 0.8333, 0.5, 0.4822], ["C", 0.0, 0.8333, 0.4822], ["C", 0.0, 0.3333, 0.4822], ["Si", 0.1667, 0.6667, 0.4403], ["Si", 0.3333, 0.0, 0.4403], ["Si", 0.1667, 0.1667, 0.4403], ["Si", 0.3333, 0.5, 0.4403], ["Si", 0.5, 0.8333, 0.4403], ["Si", 0.5, 0.3333, 0.4403], ["Si", 0.6667, 0.6667, 0.4403], ["Si", 0.8333, 0.0, 0.4403], ["Si", 0.6667, 0.1667, 0.4403], ["Si", 0.8333, 0.5, 0.4403], ["Si", 0.0, 0.8333, 0.4403], ["Si", 0.0, 0.3333, 0.4403], ["C", 1.0, 0.5, 0.4265], ["C", 0.1667, 0.8333, 0.4265], ["C", 0.0, 0.0, 0.4265], ["C", 0.1667, 0.3333, 0.4265], ["C", 0.3333, 0.6667, 0.4265], ["C", 0.3333, 0.1667, 0.4265], ["C", 0.5, 0.5, 0.4265], ["C", 0.6667, 0.8333, 0.4265], ["C", 0.5, 1.0, 0.4265], ["C", 0.6667, 0.3333, 0.4265], ["C", 0.8333, 0.6667, 0.4265], ["C", 0.8333, 0.1667, 0.4265], ["Si", 1.0, 0.5, 0.3845], ["Si", 0.1667, 0.8333, 0.3845], ["Si", 0.0, 0.0, 0.3845], ["Si", 0.1667, 0.3333, 0.3845], ["Si", 0.3333, 0.6667, 0.3845], ["Si", 0.3333, 0.1667, 0.3845], ["Si", 0.5, 0.5, 0.3845], ["Si", 0.6667, 0.8333, 0.3845], ["Si", 0.5, 1.0, 0.3845], ["Si", 0.6667, 0.3333, 0.3845], ["Si", 0.8333, 0.6667, 0.3845], ["Si", 0.8333, 0.1667, 0.3845], ["C", 0.1667, 0.6667, 0.3705], ["C", 0.3333, 0.0, 0.3705], ["C", 0.1667, 0.1667, 0.3705], ["C", 0.3333, 0.5, 0.3705], ["C", 0.5, 0.8333, 0.3705], ["C", 0.5, 0.3333, 0.3705], ["C", 0.6667, 0.6667, 0.3705], ["C", 0.8333, 0.0, 0.3705], ["C", 0.6667, 0.1667, 0.3705], ["C", 0.8333, 0.5, 0.3705], ["C", 0.0, 0.8333, 0.3705], ["C", 0.0, 0.3333, 0.3705], ["H", 0.1667, 0.6667, 0.3468], ["H", 0.3333, 0.0, 0.3468], ["H", 0.1667, 0.1667, 0.3468], ["H", 0.3333, 0.5, 0.3468], ["H", 0.5, 0.8333, 0.3468], ["H", 0.5, 0.3333, 0.3468], ["H", 0.6667, 0.6667, 0.3468], ["H", 0.8333, 0.0, 0.3468], ["H", 0.6667, 0.1667, 0.3468], ["H", 0.8333, 0.5, 0.3468], ["H", 0.0, 0.8333, 0.3468], ["H", 0.0, 0.3333, 0.3468], ["Si", 0.9985, 0.4989, 0.0015], ["Si", 0.1703, 0.8389, 0.9987], ["Si", 0.0038, 0.0062, 0.9995], ["Si", 0.1682, 0.3409, 0.9994], ["Si", 0.338, 0.6703, 0.999], ["Si", 0.3358, 0.1745, 0.9987], ["Si", 0.502, 0.5061, 0.9996], ["Si", 0.6757, 0.8352, 0.0007], ["Si", 0.5035, 0.0054, 0.999], ["Si", 0.6686, 0.3395, 0.0001], ["Si", 0.8371, 0.6684, 0.9997], ["Si", 0.8352, 0.168, 0.9988], ["C", 0.1694, 0.6702, 0.0128], ["C", 0.3363, 0.0055, 0.0127], ["C", 0.1698, 0.1725, 0.0133], ["C", 0.3354, 0.5051, 0.0139], ["C", 0.5052, 0.8377, 0.0126], ["C", 0.5011, 0.3375, 0.0135], ["C", 0.6704, 0.6684, 0.0144], ["C", 0.8372, 0.0039, 0.014], ["C", 0.6687, 0.1704, 0.0131], ["C", 0.8346, 0.5026, 0.0147], ["C", 0.0039, 0.8379, 0.0132], ["C", 0.9997, 0.3336, 0.0144], ["Si", 0.1673, 0.6674, 0.0554], ["Si", 0.3338, 0.0012, 0.0553], ["Si", 0.1673, 0.1677, 0.0554], ["Si", 0.3335, 0.5009, 0.0556], ["Si", 0.5009, 0.834, 0.0553], ["Si", 0.4999, 0.3339, 0.0556], ["Si", 0.6673, 0.6667, 0.0559], ["Si", 0.8342, 0.0009, 0.0558], ["Si", 0.667, 0.1672, 0.0554], ["Si", 0.8332, 0.5003, 0.0561], ["Si", 0.0008, 0.8342, 0.0554], ["Si", 0.9997, 0.3328, 0.0559], ["C", 0.1667, 0.5, 0.0697], ["C", 0.3333, 0.8333, 0.0697], ["C", 0.1667, 1.0, 0.0697], ["C", 0.3333, 0.3333, 0.0697], ["C", 0.5, 0.6667, 0.0697], ["C", 0.5, 0.1667, 0.0697], ["C", 0.6667, 0.5, 0.0697], ["C", 0.8333, 0.8333, 0.0697], ["C", 0.6667, 1.0, 0.0697], ["C", 0.8333, 0.3333, 0.0697], ["C", 0.0, 0.6667, 0.0697], ["C", 0.0, 0.1667, 0.0697], ["Si", 0.1667, 0.5, 0.1117], ["Si", 0.3333, 0.8333, 0.1117], ["Si", 0.1667, 1.0, 0.1117], ["Si", 0.3333, 0.3333, 0.1117], ["Si", 0.5, 0.6667, 0.1117], ["Si", 0.5, 0.1667, 0.1117], ["Si", 0.6667, 0.5, 0.1117], ["Si", 0.8333, 0.8333, 0.1117], ["Si", 0.6667, 1.0, 0.1117], ["Si", 0.8333, 0.3333, 0.1117], ["Si", 0.0, 0.6667, 0.1117], ["Si", 0.0, 0.1667, 0.1117], ["C", 0.1667, 0.6667, 0.1257], ["C", 0.3333, 0.0, 0.1257], ["C", 0.1667, 0.1667, 0.1257], ["C", 0.3333, 0.5, 0.1257], ["C", 0.5, 0.8333, 0.1257], ["C", 0.5, 0.3333, 0.1257], ["C", 0.6667, 0.6667, 0.1257], ["C", 0.8333, 0.0, 0.1257], ["C", 0.6667, 0.1667, 0.1257], ["C", 0.8333, 0.5, 0.1257], ["C", 0.0, 0.8333, 0.1257], ["C", 0.0, 0.3333, 0.1257], ["Si", 0.1667, 0.6667, 0.1676], ["Si", 0.3333, 0.0, 0.1676], ["Si", 0.1667, 0.1667, 0.1676], ["Si", 0.3333, 0.5, 0.1676], ["Si", 0.5, 0.8333, 0.1676], ["Si", 0.5, 0.3333, 0.1676], ["Si", 0.6667, 0.6667, 0.1676], ["Si", 0.8333, 0.0, 0.1676], ["Si", 0.6667, 0.1667, 0.1676], ["Si", 0.8333, 0.5, 0.1676], ["Si", 0.0, 0.8333, 0.1676], ["Si", 0.0, 0.3333, 0.1676], ["C", 1.0, 0.5, 0.1814], ["C", 0.1667, 0.8333, 0.1814], ["C", 0.0, 0.0, 0.1814], ["C", 0.1667, 0.3333, 0.1814], ["C", 0.3333, 0.6667, 0.1814], ["C", 0.3333, 0.1667, 0.1814], ["C", 0.5, 0.5, 0.1814], ["C", 0.6667, 0.8333, 0.1814], ["C", 0.5, 1.0, 0.1814], ["C", 0.6667, 0.3333, 0.1814], ["C", 0.8333, 0.6667, 0.1814], ["C", 0.8333, 0.1667, 0.1814], ["Si", 1.0, 0.5, 0.2234], ["Si", 0.1667, 0.8333, 0.2234], ["Si", 0.0, 0.0, 0.2234], ["Si", 0.1667, 0.3333, 0.2234], ["Si", 0.3333, 0.6667, 0.2234], ["Si", 0.3333, 0.1667, 0.2234], ["Si", 0.5, 0.5, 0.2234], ["Si", 0.6667, 0.8333, 0.2234], ["Si", 0.5, 1.0, 0.2234], ["Si", 0.6667, 0.3333, 0.2234], ["Si", 0.8333, 0.6667, 0.2234], ["Si", 0.8333, 0.1667, 0.2234], ["C", 0.1667, 0.6667, 0.2374], ["C", 0.3333, 0.0, 0.2374], ["C", 0.1667, 0.1667, 0.2374], ["C", 0.3333, 0.5, 0.2374], ["C", 0.5, 0.8333, 0.2374], ["C", 0.5, 0.3333, 0.2374], ["C", 0.6667, 0.6667, 0.2374], ["C", 0.8333, 0.0, 0.2374], ["C", 0.6667, 0.1667, 0.2374], ["C", 0.8333, 0.5, 0.2374], ["C", 0.0, 0.8333, 0.2374], ["C", 0.0, 0.3333, 0.2374], ["H", 0.1667, 0.6667, 0.2611], ["H", 0.3333, 0.0, 0.2611], ["H", 0.1667, 0.1667, 0.2611], ["H", 0.3333, 0.5, 0.2611], ["H", 0.5, 0.8333, 0.2611], ["H", 0.5, 0.3333, 0.2611], ["H", 0.6667, 0.6667, 0.2611], ["H", 0.8333, 0.0, 0.2611], ["H", 0.6667, 0.1667, 0.2611], ["H", 0.8333, 0.5, 0.2611], ["H", 0.0, 0.8333, 0.2611], ["H", 0.0, 0.3333, 0.2611], ["Y", 0.6043, 0.2237, 0.741], ["O", 0.6799, 0.7088, 0.7971], ["O", 0.3553, 0.0456, 0.8534], ["Y", 0.1176, 0.9523, 0.863], ["Y", 0.6593, 0.9923, 0.6733], ["Er", 0.337, 0.0704, 0.6807], ["Y", 0.1295, 0.7201, 0.8028], ["O", 0.1847, 0.864, 0.6432], ["O", 0.355, 0.3255, 0.9023], ["O", 0.2608, 0.18, 0.766], ["O", 0.0431, 0.2265, 0.8909], ["O", 0.2466, 0.6355, 0.706], ["O", 0.1219, 0.976, 0.9101], ["O", 0.6721, 0.4716, 0.8528], ["O", 0.9218, 0.5272, 0.7016], ["O", 0.8531, 0.3048, 0.7606], ["Y", 0.4328, 0.6362, 0.6759], ["Er", 0.6563, 0.6945, 0.8677], ["O", 0.9891, 0.4898, 0.9653], ["O", 0.3442, 0.6795, 0.9621], ["O", 0.6013, 0.0077, 0.8536], ["Er", 0.5622, 0.4227, 0.9297], ["O", 0.8419, 0.6689, 0.9638], ["Er", 0.8412, 0.0796, 0.8664], ["O", 0.11, 0.9208, 0.7995], ["Er", 0.6009, 0.0141, 0.8041], ["Y", 0.872, 0.3394, 0.6744], ["O", 0.0235, 0.3129, 0.7086], ["Er", 0.8874, 0.8309, 0.6786], ["O", 0.0056, 0.5109, 0.6426], ["Y", 0.0497, 0.5033, 0.7365], ["O", 0.2202, 0.1639, 0.7071], ["O", 0.1233, 0.7411, 0.8535], ["O", 0.1477, 0.5013, 0.7969], ["Er", 0.3813, 0.3527, 0.7367], ["O", 0.5846, 0.4071, 0.7587], ["Y", 0.8994, 0.921, 0.8029], ["O", 0.9048, 0.934, 0.7536], ["O", 0.7132, 0.1687, 0.7059], ["Y", 0.388, 0.5896, 0.8027], ["O", 0.8738, 0.8777, 0.8524], ["O", 0.5927, 0.229, 0.9089], ["Er", 0.6601, 0.4849, 0.8033], ["O", 0.8366, 0.307, 0.8544], ["Y", 0.3855, 0.8129, 0.7394], ["Er", 0.9013, 0.5415, 0.8648], ["Er", 0.1234, 0.6895, 0.6737], ["O", 0.1647, 0.3485, 0.9637], ["O", 0.8626, 0.0101, 0.6953], ["Er", 0.8592, 0.8264, 0.9337], ["O", 0.9971, 0.9984, 0.6437], ["O", 0.3354, 0.1804, 0.9614], ["O", 0.4964, 0.0167, 0.6464], ["O", 0.6781, 0.658, 0.7021], ["Er", 0.3468, 0.0283, 0.9306], ["O", 0.5721, 0.2063, 0.8044], ["O", 0.5008, 0.0036, 0.9619], ["O", 0.7251, 0.6243, 0.905], ["O", 0.8422, 0.1642, 0.6439], ["Y", 0.5902, 0.2192, 0.8609], ["O", 0.8306, 0.1661, 0.9624], ["Y", 0.9224, 0.342, 0.807], ["O", 0.9751, 0.5119, 0.9066], ["Y", 0.1512, 0.6521, 0.9369], ["Er", 0.1427, 0.9623, 0.744], ["O", 0.6917, 0.3392, 0.6447], ["O", 0.4256, 0.5924, 0.7535], ["Y", 0.3221, 0.1644, 0.8098], ["Er", 0.258, 0.3574, 0.8648], ["O", 0.6303, 0.9538, 0.7588], ["O", 0.1567, 0.1541, 0.8403], ["O", 0.5027, 0.5128, 0.9639], ["Er", 0.6596, 0.7539, 0.7438], ["Er", 0.1486, 0.1972, 0.9322], ["O", 0.6722, 0.3502, 0.9637], ["O", 0.8434, 0.0944, 0.8129], ["O", 0.5136, 0.2948, 0.7035], ["O", 0.3494, 0.8328, 0.9089], ["O", 0.4159, 0.6292, 0.8558], ["Y", 0.0842, 0.1864, 0.6749], ["O", 0.5012, 0.5076, 0.6458], ["O", 0.1529, 0.7366, 0.7546], ["O", 0.8321, 0.6617, 0.6448], ["Y", 0.372, 0.8268, 0.8605], ["O", 0.6921, 0.8342, 0.9642], ["O", 0.004, 0.0118, 0.9631], ["Y", 0.5389, 0.8494, 0.9364], ["O", 0.0957, 0.8676, 0.6982], ["O", 0.4121, 0.4034, 0.8177], ["Er", 0.8593, 0.1186, 0.7362], ["O", 0.3833, 0.8086, 0.8067], ["O", 0.3879, 0.0163, 0.7308], ["Er", 0.8211, 0.3229, 0.9351], ["O", 0.7045, 0.8844, 0.8999], ["O", 0.1726, 0.3604, 0.6443], ["O", 0.1811, 0.8432, 0.9617], ["O", 0.8993, 0.5406, 0.8107], ["O", 0.3206, 0.6848, 0.6441], ["Y", 0.6503, 0.4761, 0.6745], ["O", 0.5392, 0.8195, 0.7055], ["O", 0.6508, 0.8179, 0.6453], ["O", 0.3199, 0.1833, 0.6444]]}, "structure_after_r2scan": {"lattice_angstrom": [[9.228, 5.328, 0.0], [-9.228, 5.328, 0.0], [0.0, 0.0, 45.08]], "sites_fractional": [["Si", 0.9995, 0.4972, 0.6075], ["Si", 0.1714, 0.8393, 0.6085], ["Si", 0.0012, 0.9989, 0.608], ["Si", 0.1696, 0.3388, 0.609], ["Si", 0.3358, 0.674, 0.6073], ["Si", 0.3332, 0.1705, 0.6087], ["Si", 0.4997, 0.5017, 0.6093], ["Si", 0.6701, 0.8316, 0.6078], ["Si", 0.4995, 0.0047, 0.6092], ["Si", 0.6679, 0.3331, 0.6075], ["Si", 0.8354, 0.6633, 0.6085], ["Si", 0.835, 0.1626, 0.6073], ["C", 0.1663, 0.6684, 0.5945], ["C", 0.335, 0.0042, 0.5942], ["C", 0.1664, 0.1695, 0.5948], ["C", 0.3353, 0.5043, 0.5947], ["C", 0.5042, 0.8382, 0.5946], ["C", 0.5012, 0.3358, 0.5948], ["C", 0.6683, 0.6646, 0.5947], ["C", 0.8349, 0.9979, 0.5936], ["C", 0.6686, 0.1668, 0.5944], ["C", 0.8344, 0.4991, 0.5938], ["C", 0.0011, 0.8325, 0.5947], ["C", 0.0011, 0.3322, 0.5942], ["Si", 0.1663, 0.667, 0.5523], ["Si", 0.3336, 0.0008, 0.5524], ["Si", 0.1663, 0.1672, 0.5525], ["Si", 0.3337, 0.5005, 0.5524], ["Si", 0.501, 0.8346, 0.5524], ["Si", 0.5001, 0.3339, 0.5525], ["Si", 0.6668, 0.6658, 0.5524], ["Si", 0.8335, 0.9995, 0.552], ["Si", 0.6667, 0.1663, 0.5523], ["Si", 0.8334, 0.4999, 0.552], ["Si", 0.0001, 0.8329, 0.5524], ["Si", 0.0002, 0.3328, 0.5522], ["C", 0.1667, 0.5, 0.5382], ["C", 0.3333, 0.8333, 0.5382], ["C", 0.1667, 1.0, 0.5382], ["C", 0.3333, 0.3333, 0.5382], ["C", 0.5, 0.6667, 0.5382], ["C", 0.5, 0.1667, 0.5382], ["C", 0.6667, 0.5, 0.5382], ["C", 0.8333, 0.8333, 0.5382], ["C", 0.6667, 1.0, 0.5382], ["C", 0.8333, 0.3333, 0.5382], ["C", 0.0, 0.6667, 0.5382], ["C", 0.0, 0.1667, 0.5382], ["Si", 0.1667, 0.5, 0.4962], ["Si", 0.3333, 0.8333, 0.4962], ["Si", 0.1667, 1.0, 0.4962], ["Si", 0.3333, 0.3333, 0.4962], ["Si", 0.5, 0.6667, 0.4962], ["Si", 0.5, 0.1667, 0.4962], ["Si", 0.6667, 0.5, 0.4962], ["Si", 0.8333, 0.8333, 0.4962], ["Si", 0.6667, 1.0, 0.4962], ["Si", 0.8333, 0.3333, 0.4962], ["Si", 0.0, 0.6667, 0.4962], ["Si", 0.0, 0.1667, 0.4962], ["C", 0.1667, 0.6667, 0.4822], ["C", 0.3333, 0.0, 0.4822], ["C", 0.1667, 0.1667, 0.4822], ["C", 0.3333, 0.5, 0.4822], ["C", 0.5, 0.8333, 0.4822], ["C", 0.5, 0.3333, 0.4822], ["C", 0.6667, 0.6667, 0.4822], ["C", 0.8333, 0.0, 0.4822], ["C", 0.6667, 0.1667, 0.4822], ["C", 0.8333, 0.5, 0.4822], ["C", 0.0, 0.8333, 0.4822], ["C", 0.0, 0.3333, 0.4822], ["Si", 0.1667, 0.6667, 0.4403], ["Si", 0.3333, 0.0, 0.4403], ["Si", 0.1667, 0.1667, 0.4403], ["Si", 0.3333, 0.5, 0.4403], ["Si", 0.5, 0.8333, 0.4403], ["Si", 0.5, 0.3333, 0.4403], ["Si", 0.6667, 0.6667, 0.4403], ["Si", 0.8333, 0.0, 0.4403], ["Si", 0.6667, 0.1667, 0.4403], ["Si", 0.8333, 0.5, 0.4403], ["Si", 0.0, 0.8333, 0.4403], ["Si", 0.0, 0.3333, 0.4403], ["C", 1.0, 0.5, 0.4265], ["C", 0.1667, 0.8333, 0.4265], ["C", 0.0, 0.0, 0.4265], ["C", 0.1667, 0.3333, 0.4265], ["C", 0.3333, 0.6667, 0.4265], ["C", 0.3333, 0.1667, 0.4265], ["C", 0.5, 0.5, 0.4265], ["C", 0.6667, 0.8333, 0.4265], ["C", 0.5, 1.0, 0.4265], ["C", 0.6667, 0.3333, 0.4265], ["C", 0.8333, 0.6667, 0.4265], ["C", 0.8333, 0.1667, 0.4265], ["Si", 1.0, 0.5, 0.3845], ["Si", 0.1667, 0.8333, 0.3845], ["Si", 0.0, 0.0, 0.3845], ["Si", 0.1667, 0.3333, 0.3845], ["Si", 0.3333, 0.6667, 0.3845], ["Si", 0.3333, 0.1667, 0.3845], ["Si", 0.5, 0.5, 0.3845], ["Si", 0.6667, 0.8333, 0.3845], ["Si", 0.5, 1.0, 0.3845], ["Si", 0.6667, 0.3333, 0.3845], ["Si", 0.8333, 0.6667, 0.3845], ["Si", 0.8333, 0.1667, 0.3845], ["C", 0.1667, 0.6667, 0.3705], ["C", 0.3333, 0.0, 0.3705], ["C", 0.1667, 0.1667, 0.3705], ["C", 0.3333, 0.5, 0.3705], ["C", 0.5, 0.8333, 0.3705], ["C", 0.5, 0.3333, 0.3705], ["C", 0.6667, 0.6667, 0.3705], ["C", 0.8333, 0.0, 0.3705], ["C", 0.6667, 0.1667, 0.3705], ["C", 0.8333, 0.5, 0.3705], ["C", 0.0, 0.8333, 0.3705], ["C", 0.0, 0.3333, 0.3705], ["H", 0.1667, 0.6667, 0.3468], ["H", 0.3333, 0.0, 0.3468], ["H", 0.1667, 0.1667, 0.3468], ["H", 0.3333, 0.5, 0.3468], ["H", 0.5, 0.8333, 0.3468], ["H", 0.5, 0.3333, 0.3468], ["H", 0.6667, 0.6667, 0.3468], ["H", 0.8333, 0.0, 0.3468], ["H", 0.6667, 0.1667, 0.3468], ["H", 0.8333, 0.5, 0.3468], ["H", 0.0, 0.8333, 0.3468], ["H", 0.0, 0.3333, 0.3468], ["Si", 0.9933, 0.4928, 0.0016], ["Si", 0.166, 0.8338, 0.9992], ["Si", 0.998, 0.9992, 0.9994], ["Si", 0.1642, 0.3339, 0.9988], ["Si", 0.3304, 0.6633, 0.9991], ["Si", 0.3314, 0.169, 0.9985], ["Si", 0.4982, 0.5018, 0.9996], ["Si", 0.6704, 0.8308, 0.0008], ["Si", 0.4991, 0.0001, 0.9989], ["Si", 0.6636, 0.335, 0.0003], ["Si", 0.8344, 0.6644, 0.0003], ["Si", 0.8317, 0.1641, 0.9988], ["C", 0.164, 0.6649, 0.0129], ["C", 0.333, 0.0014, 0.0126], ["C", 0.1653, 0.1664, 0.0129], ["C", 0.331, 0.4996, 0.0136], ["C", 0.4999, 0.8323, 0.0124], ["C", 0.4967, 0.3332, 0.0134], ["C", 0.6671, 0.6647, 0.0143], ["C", 0.833, 0.9997, 0.0138], ["C", 0.6649, 0.1664, 0.0129], ["C", 0.8306, 0.498, 0.0148], ["C", 0.0007, 0.8339, 0.0135], ["C", 0.9975, 0.3294, 0.0142], ["Si", 0.1661, 0.6662, 0.0555], ["Si", 0.3333, 0.0007, 0.0552], ["Si", 0.1665, 0.1666, 0.0552], ["Si", 0.3327, 0.4999, 0.0555], ["Si", 0.5, 0.833, 0.0553], ["Si", 0.499, 0.3331, 0.0555], ["Si", 0.6668, 0.6661, 0.0559], ["Si", 0.8336, 0.0003, 0.0557], ["Si", 0.6664, 0.1665, 0.0553], ["Si", 0.8325, 0.4995, 0.0562], ["Si", 0.0003, 0.8336, 0.0555], ["Si", 0.9995, 0.3321, 0.0558], ["C", 0.1667, 0.5, 0.0697], ["C", 0.3333, 0.8333, 0.0697], ["C", 0.1667, 1.0, 0.0697], ["C", 0.3333, 0.3333, 0.0697], ["C", 0.5, 0.6667, 0.0697], ["C", 0.5, 0.1667, 0.0697], ["C", 0.6667, 0.5, 0.0697], ["C", 0.8333, 0.8333, 0.0697], ["C", 0.6667, 1.0, 0.0697], ["C", 0.8333, 0.3333, 0.0697], ["C", 0.0, 0.6667, 0.0697], ["C", 0.0, 0.1667, 0.0697], ["Si", 0.1667, 0.5, 0.1117], ["Si", 0.3333, 0.8333, 0.1117], ["Si", 0.1667, 1.0, 0.1117], ["Si", 0.3333, 0.3333, 0.1117], ["Si", 0.5, 0.6667, 0.1117], ["Si", 0.5, 0.1667, 0.1117], ["Si", 0.6667, 0.5, 0.1117], ["Si", 0.8333, 0.8333, 0.1117], ["Si", 0.6667, 1.0, 0.1117], ["Si", 0.8333, 0.3333, 0.1117], ["Si", 0.0, 0.6667, 0.1117], ["Si", 0.0, 0.1667, 0.1117], ["C", 0.1667, 0.6667, 0.1257], ["C", 0.3333, 0.0, 0.1257], ["C", 0.1667, 0.1667, 0.1257], ["C", 0.3333, 0.5, 0.1257], ["C", 0.5, 0.8333, 0.1257], ["C", 0.5, 0.3333, 0.1257], ["C", 0.6667, 0.6667, 0.1257], ["C", 0.8333, 0.0, 0.1257], ["C", 0.6667, 0.1667, 0.1257], ["C", 0.8333, 0.5, 0.1257], ["C", 0.0, 0.8333, 0.1257], ["C", 0.0, 0.3333, 0.1257], ["Si", 0.1667, 0.6667, 0.1676], ["Si", 0.3333, 0.0, 0.1676], ["Si", 0.1667, 0.1667, 0.1676], ["Si", 0.3333, 0.5, 0.1676], ["Si", 0.5, 0.8333, 0.1676], ["Si", 0.5, 0.3333, 0.1676], ["Si", 0.6667, 0.6667, 0.1676], ["Si", 0.8333, 0.0, 0.1676], ["Si", 0.6667, 0.1667, 0.1676], ["Si", 0.8333, 0.5, 0.1676], ["Si", 0.0, 0.8333, 0.1676], ["Si", 0.0, 0.3333, 0.1676], ["C", 1.0, 0.5, 0.1814], ["C", 0.1667, 0.8333, 0.1814], ["C", 0.0, 0.0, 0.1814], ["C", 0.1667, 0.3333, 0.1814], ["C", 0.3333, 0.6667, 0.1814], ["C", 0.3333, 0.1667, 0.1814], ["C", 0.5, 0.5, 0.1814], ["C", 0.6667, 0.8333, 0.1814], ["C", 0.5, 1.0, 0.1814], ["C", 0.6667, 0.3333, 0.1814], ["C", 0.8333, 0.6667, 0.1814], ["C", 0.8333, 0.1667, 0.1814], ["Si", 1.0, 0.5, 0.2234], ["Si", 0.1667, 0.8333, 0.2234], ["Si", 0.0, 0.0, 0.2234], ["Si", 0.1667, 0.3333, 0.2234], ["Si", 0.3333, 0.6667, 0.2234], ["Si", 0.3333, 0.1667, 0.2234], ["Si", 0.5, 0.5, 0.2234], ["Si", 0.6667, 0.8333, 0.2234], ["Si", 0.5, 1.0, 0.2234], ["Si", 0.6667, 0.3333, 0.2234], ["Si", 0.8333, 0.6667, 0.2234], ["Si", 0.8333, 0.1667, 0.2234], ["C", 0.1667, 0.6667, 0.2374], ["C", 0.3333, 0.0, 0.2374], ["C", 0.1667, 0.1667, 0.2374], ["C", 0.3333, 0.5, 0.2374], ["C", 0.5, 0.8333, 0.2374], ["C", 0.5, 0.3333, 0.2374], ["C", 0.6667, 0.6667, 0.2374], ["C", 0.8333, 0.0, 0.2374], ["C", 0.6667, 0.1667, 0.2374], ["C", 0.8333, 0.5, 0.2374], ["C", 0.0, 0.8333, 0.2374], ["C", 0.0, 0.3333, 0.2374], ["H", 0.1667, 0.6667, 0.2611], ["H", 0.3333, 0.0, 0.2611], ["H", 0.1667, 0.1667, 0.2611], ["H", 0.3333, 0.5, 0.2611], ["H", 0.5, 0.8333, 0.2611], ["H", 0.5, 0.3333, 0.2611], ["H", 0.6667, 0.6667, 0.2611], ["H", 0.8333, 0.0, 0.2611], ["H", 0.6667, 0.1667, 0.2611], ["H", 0.8333, 0.5, 0.2611], ["H", 0.0, 0.8333, 0.2611], ["H", 0.0, 0.3333, 0.2611], ["Y", 0.5584, 0.1766, 0.7401], ["O", 0.6505, 0.6699, 0.7956], ["O", 0.3281, 0.01, 0.8537], ["Y", 0.092, 0.92, 0.8643], ["Y", 0.6076, 0.9374, 0.6736], ["Er", 0.292, 0.0442, 0.6799], ["Y", 0.1008, 0.6819, 0.8037], ["O", 0.1802, 0.8504, 0.6451], ["O", 0.3291, 0.2998, 0.9021], ["O", 0.2395, 0.1369, 0.765], ["O", 0.0192, 0.1904, 0.89], ["O", 0.1824, 0.6049, 0.703], ["O", 0.1098, 0.956, 0.9107], ["O", 0.6541, 0.4494, 0.8535], ["O", 0.8583, 0.4891, 0.7], ["O", 0.82, 0.2695, 0.7612], ["Y", 0.3406, 0.559, 0.6746], ["Er", 0.632, 0.6605, 0.8699], ["O", 0.9778, 0.4775, 0.9653], ["O", 0.3271, 0.667, 0.9621], ["O", 0.5755, 0.975, 0.8536], ["Er", 0.5308, 0.3921, 0.931], ["O", 0.8439, 0.6657, 0.9643], ["Er", 0.8118, 0.0398, 0.8665], ["O", 0.0772, 0.8806, 0.7985], ["Er", 0.5709, 0.9756, 0.8042], ["Y", 0.8206, 0.3005, 0.6729], ["O", 0.9806, 0.2867, 0.7086], ["Er", 0.846, 0.8155, 0.6762], ["O", 0.9922, 0.4864, 0.6439], ["Y", 0.9884, 0.4703, 0.7341], ["O", 0.1866, 0.1465, 0.7064], ["O", 0.0945, 0.7069, 0.8539], ["O", 0.1226, 0.4618, 0.8059], ["Er", 0.3536, 0.3186, 0.7381], ["O", 0.5479, 0.36, 0.761], ["Y", 0.8675, 0.8816, 0.8029], ["O", 0.8723, 0.9098, 0.754], ["O", 0.6718, 0.1272, 0.7057], ["Y", 0.3623, 0.554, 0.8045], ["O", 0.8442, 0.8426, 0.8529], ["O", 0.5658, 0.2027, 0.9094], ["Er", 0.6312, 0.4516, 0.8039], ["O", 0.8094, 0.2735, 0.8549], ["Y", 0.3386, 0.7684, 0.7367], ["Er", 0.8776, 0.5042, 0.8639], ["Er", 0.0556, 0.6672, 0.6733], ["O", 0.1591, 0.3319, 0.9629], ["O", 0.8242, 0.9867, 0.6954], ["Er", 0.8356, 0.8071, 0.935], ["O", 0.9977, 0.9916, 0.6446], ["O", 0.3299, 0.1725, 0.9608], ["O", 0.4971, 0.0141, 0.6456], ["O", 0.6764, 0.6424, 0.7048], ["Er", 0.3334, 0.0121, 0.9314], ["O", 0.5413, 0.1622, 0.806], ["O", 0.4922, 0.9933, 0.9616], ["O", 0.6891, 0.597, 0.9083], ["O", 0.8376, 0.1506, 0.644], ["Y", 0.5635, 0.1845, 0.8616], ["O", 0.8262, 0.1624, 0.9624], ["Y", 0.8926, 0.3031, 0.8079], ["O", 0.9519, 0.4938, 0.9066], ["Y", 0.1308, 0.6422, 0.9369], ["Er", 0.103, 0.9279, 0.7437], ["O", 0.6739, 0.3347, 0.6442], ["O", 0.3907, 0.5489, 0.7539], ["Y", 0.2963, 0.126, 0.8098], ["Er", 0.2278, 0.3192, 0.8645], ["O", 0.59, 0.9194, 0.7572], ["O", 0.1333, 0.1183, 0.8402], ["O", 0.4976, 0.5063, 0.9638], ["Er", 0.6219, 0.722, 0.7429], ["Er", 0.1288, 0.1745, 0.9321], ["O", 0.6615, 0.343, 0.9637], ["O", 0.808, 0.0531, 0.8138], ["O", 0.4804, 0.2679, 0.7046], ["O", 0.3317, 0.8157, 0.9091], ["O", 0.3968, 0.598, 0.8565], ["Y", 0.0449, 0.1692, 0.6749], ["O", 0.4939, 0.506, 0.6464], ["O", 0.1127, 0.6934, 0.7552], ["O", 0.838, 0.6525, 0.6457], ["Y", 0.3465, 0.7953, 0.861], ["O", 0.682, 0.8269, 0.9641], ["O", 0.9915, 0.9957, 0.9627], ["Y", 0.5193, 0.8302, 0.937], ["O", 0.048, 0.8441, 0.6983], ["O", 0.3897, 0.3659, 0.8185], ["Er", 0.8205, 0.0874, 0.7357], ["O", 0.3561, 0.7731, 0.8077], ["O", 0.3426, 0.972, 0.7273], ["Er", 0.8053, 0.3128, 0.9363], ["O", 0.6839, 0.8596, 0.8998], ["O", 0.1756, 0.355, 0.646], ["O", 0.1762, 0.8366, 0.9623], ["O", 0.8693, 0.5024, 0.8104], ["O", 0.3399, 0.6928, 0.6437], ["Y", 0.627, 0.4569, 0.6769], ["O", 0.4864, 0.753, 0.7044], ["O", 0.6798, 0.8263, 0.6442], ["O", 0.3278, 0.1791, 0.6445]]}, "definitions": "The barrier for holes is the channel's valence edge less the insulator's, and that for electrons is the insulator's conduction edge less the channel's. By our own rule, the glass's valence edge passes over one filled level for every 20 anions, which in oxides usually puts it 0.2 to 0.7 eV under the highest, and with nitrogen can put it further. Its conduction edge passes over up to as many empty levels that are spread over fewer than ten atoms.", "notes_on_the_results": {"caveats": ["Half or more of this design's stacks partly crystallised, so its mean barriers aren't those of a wholly amorphous insulator."]}, "run_times": ["r²SCAN and HSE06 on the channel's crystal in our DFT code (8 atoms): 8 s on 16 vCPUs (Intel Xeon).", "melt, quench and vibrations of the glass with PET-MAD, 6 runs (100 atoms): 722 to 1,623 s each on 4 vCPUs (Intel Xeon).", "r²SCAN relaxation of the glass in our DFT code, 6 runs (100 atoms): 269 to 690 s each on 16 vCPUs (Intel Xeon).", "levels of the glass in our DFT code, once with HSE06 and twice with dielectric-dependent PBE0, 6 runs (100 atoms): 216 to 736 s each on 16 vCPUs (AMD EPYC, Intel Xeon).", "melt and quench of the insulator on the channel with PET-MAD, 10 runs (270 atoms): 977 to 1,685 s each on 16 vCPUs (AMD EPYC, Intel Xeon).", "r²SCAN relaxation of the stack in our DFT code, 10 runs (366 atoms): 201 to 440 s each on 16 vCPUs (AMD EPYC, Intel Xeon)."]}